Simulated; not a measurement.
{"formula": "Mn2GeO4", "space_group": "Pnma", "property": "band gap", "method": {"name": "HSE06, without phonons or spin–orbit coupling", "program": "dft", "known_error": "In our tests on eight chalcogenides of divalent manganese, HSE06 missed the measured gap by 0.3 eV on average, and was about 1 eV too narrow in the one oxide."}, "notes": ["Excitations within a partly filled d shell can absorb light far below this gap.", "Coordinates of k are in the reciprocal axes of the conventional cell.", "The remaining notes are on the crystal's structure and ground state.", "r²SCAN+U can choose the wrong magnetic order, or give one to a crystal that really has none."], "structure": {"cell": {"a": 10.704, "b": 6.311, "c": 5.067}, "sites": [["Mn", "4a", 0, 0, 0], ["Mn", "4c", 0.2201, 0.25, 0.489], ["Ge", "4c", 0.4031, 0.25, 0.9341], ["O", "4c", 0.0537, 0.25, 0.7198], ["O", "4c", 0.4064, 0.25, 0.2775], ["O", "8d", 0.1652, 0.5295, 0.2743]], "relaxed_in": "r²SCAN+U (U = 1.7 eV on Mn)", "starting_structure": "a calculated one from the Materials Project"}, "values": {"band_gap_eV": 2.89, "gap_type": "direct", "valence_top_at": "Γ", "conduction_bottom_at": "Γ", "least_direct_gap_eV": 2.89, "sizes_of_the_largest_moments_within_atomic_spheres_μB": {"Mn": 4.27}}, "ground_state": {"method": "r²SCAN+U", "program": "dft", "energy_above_hull_meV_per_atom": 0, "band_gap_eV": 1.88, "magnetic_order": "antiferromagnetic"}, "notes_on_the_results": {"notes": ["The valence bands are as high at the zone-boundary point k = (0.5, 0, 0), to within 0.01 eV."]}, "run_times": {"this_property": ["HSE06 single point with band energies (28 atoms, 24 k-points, bands at 1 k-point, spin-polarised): 65 s on 16 vCPUs (AMD EPYC)."]}}